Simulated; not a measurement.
{"material": "amorphous Zr₆₅Cu₃₅", "nominal_atomic_percent": {"Cu": 35.0, "Zr": 65.0}, "how_its_cells_were_made": "The learned potential PET-MAD-S 1.6 cooled 6 melts of about 99 atoms (starting temperature 1800 to 2100 K) at 14 to 16 K/ps, with its pressure corrected to DFT's, to 45% of their starting temperature, and then to 300 K in a few ps. VASP, in r²SCAN at one k-point, without spin, then relaxed each glass's atoms and volume at 0 K. So fast a quench leaves more disorder than a real glass has, and the composition may really crystallise or unmix.", "cell": "Number 5 of 5. One cell's values scatter about the glass's.", "atoms_in_the_cell": {"Cu": 34, "Zr": 64}, "structure": {"method": "A learned potential's quench, relaxed in r²SCAN by VASP.", "cubic_cell_side_angstrom": 12.341, "positions_angstrom": {"Cu": [[11.8, 10.59, 2.94], [7.13, 3.0, 9.65], [10.64, 8.57, 1.56], [10.73, 6.14, 2.65], [7.55, 9.21, 11.95], [7.63, 1.36, 11.75], [11.56, 7.51, 9.15], [4.91, 12.18, 10.06], [8.41, 9.93, 9.64], [6.69, 9.4, 1.93], [5.49, 4.08, 3.04], [7.13, 4.25, 5.17], [12.12, 7.26, 0.23], [8.92, 10.82, 7.26], [5.91, 1.88, 1.43], [6.76, 12.23, 6.7], [1.47, 10.85, 9.66], [5.95, 5.81, 1.23], [6.33, 4.53, 7.95], [6.43, 11.75, 3.04], [1.38, 2.37, 1.53], [2.79, 6.15, 11.63], [1.86, 4.2, 6.33], [10.66, 0.53, 3.7], [3.58, 3.67, 8.33], [4.65, 6.25, 7.72], [9.68, 2.57, 0.52], [5.89, 10.0, 10.32], [12.01, 3.02, 12.12], [2.24, 8.15, 0.83], [10.4, 3.74, 7.86], [7.56, 6.48, 11.68], [11.95, 7.88, 5.47], [8.99, 2.48, 4.47]], "Zr": [[3.38, 10.41, 11.38], [8.59, 12.19, 5.01], [1.12, 8.91, 7.63], [3.84, 0.63, 2.54], [2.64, 1.15, 9.11], [12.22, 0.71, 10.44], [8.32, 1.15, 2.1], [8.25, 4.43, 2.79], [9.76, 5.21, 5.38], [5.36, 1.81, 7.68], [11.93, 5.86, 7.18], [0.51, 2.99, 8.29], [6.92, 7.58, 9.5], [4.97, 7.91, 12.32], [8.85, 5.39, 9.3], [1.0, 0.53, 3.79], [6.52, 9.8, 7.66], [7.53, 0.15, 9.33], [3.26, 6.4, 2.65], [5.07, 5.16, 10.33], [12.09, 10.3, 12.16], [10.19, 5.23, 0.2], [6.1, 6.72, 3.73], [1.88, 10.09, 4.88], [8.2, 2.58, 7.07], [10.43, 0.7, 7.85], [2.33, 6.84, 5.66], [1.28, 8.22, 10.68], [2.08, 5.88, 8.75], [2.45, 0.72, 12.19], [1.04, 5.1, 1.16], [3.99, 3.85, 0.85], [11.04, 10.35, 9.14], [3.95, 8.26, 9.25], [7.15, 6.73, 6.49], [7.03, 9.56, 4.68], [2.94, 1.68, 5.96], [9.89, 8.1, 11.12], [9.52, 8.12, 7.51], [6.1, 11.52, 0.36], [0.9, 12.14, 7.08], [5.02, 2.12, 11.09], [2.13, 3.47, 10.92], [3.81, 11.14, 7.91], [9.45, 11.63, 11.65], [11.22, 3.19, 2.7], [4.5, 8.56, 5.93], [0.38, 5.14, 4.29], [2.69, 3.42, 3.55], [11.9, 5.14, 10.31], [8.29, 7.4, 1.64], [11.59, 2.44, 5.56], [4.6, 11.52, 5.12], [9.13, 10.62, 2.24], [7.29, 3.94, 12.25], [11.52, 0.58, 1.16], [9.73, 2.55, 10.25], [1.91, 10.66, 1.75], [11.26, 10.6, 5.65], [4.55, 4.47, 5.76], [4.28, 9.31, 2.89], [9.58, 8.23, 4.32], [0.46, 7.98, 2.94], [5.96, 1.85, 4.5]]}}, "density": {"method": "The volume that VASP's r²SCAN gave after the learned potential's quench.", "known_error": "Against 31 measured amorphous metals it was 3% high on average, and its root-mean-square error in a change was 9%.", "g_per_cm3": 7.07}, "resistivity": {"method": "Calculated by the Kubo–Greenwood formula, in r²SCAN without spin, by our plane-wave PAW DFT code, at 500 eV on a shifted 3×3×3 mesh. The formula's delta function is broadened to a half-width of 0.1 eV at 1/e of its height. The conductivity is averaged over the axes. The structure is VASP's relaxed one, with no thermal motion, so the temperature enters only by the Fermi function. Spin–orbit coupling, localisation beyond the cell, and a real sample's impurities, voids and surfaces are left out.", "known_error": "It narrowly missed our bar on 93 measured amorphous metals with under 40% of Mn, Fe and Co. It was about 10% low on average, and the root-mean-square error of the logarithm was 26% (32% among films), against 53% for one constant. By a split made afterwards, the 71 that are based on transition metals give 21% against 28%, with 83% of clearly different pairs in the right order, where our bar is 85%. All ten that measure over 300 µΩ cm came out at 0.4 to 0.7 of that. Only one of the 93 held nitrogen, and none was a boride or phosphide of an early transition metal.", "at_300_k_microohm_cm": 154.0, "at_other_broadenings_microohm_cm": {"0.05 eV": 165.0, "0.2 eV": 153.0, "0.4 eV": 153.0}, "notes_on_the_results": {"cautions": ["Among the checked alloys that were calculated at 100 to 200 µΩ cm, one constant did as well as this method (22%), so a small difference from another such alloy may not be real."]}}, "density_of_states": {"method": "Our sums over the same levels, in r²SCAN without spin, by our plane-wave PAW DFT code, each broadened by exp(−x²/s²) with s = 0.15 eV, and counting both spins.", "known_error": "It wasn't checked against measurements. A measured Sommerfeld coefficient is larger than the bare one, by the electrons' coupling to vibrations and spins.", "at_the_fermi_level_per_ev_and_atom": 0.96}, "run_times": ["r²SCAN ground state and Kubo–Greenwood sums in our DFT code (98 atoms): 374 s on 16 vCPUs (AMD EPYC)."]}